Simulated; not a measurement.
{"layers_of": "I", "formula": "I", "series": "Only the coverage changes.", "face": "δ-Ni₂Si(100)", "about": "Part of a network of reactions for the thermal atomic layer deposition of Ni2Si on itself. The slab was cut from the crystal at rev-vdW-DF2's lattice (a = 5.016, b = 3.715, c = 7.040 Å), and is 6.9 Å thick, with its lowest 44% of atoms held and Ni outermost. In rev-vdW-DF2 it had the lowest surface energy, by only 1 to 3%, of 57 endings of 9 low-index faces that aren't polar, each in its smallest cell, at chemical potentials midway between those of the film's equilibria with its two neighbouring solids. In rev-vdW-DF2's tests of this slab with Cl, CO and an adatom, a finer k-mesh than the energies' moved an energy of adsorption by up to 0.007 eV (0.5%), a wider cell (where the site was the same) by 0.009 eV (0.7%), and more held layers by 0.07 eV (5.0%), where the percentages are of those energies' mean size. The film is taken to be this form of the crystal, though it may grow in another, or be amorphous.", "method": "Plane-wave PAW DFT in our DFT code. rev-vdW-DF2 made the structures and vibrations, from starts that learned potentials proposed, and r²SCAN+rVV10, optB88-vdW and RPBE are single points on those structures. optB88-vdW is close kin to rev-vdW-DF2, so their agreement shows little. RPBE has no dispersion, so it binds large fragments too weakly, to the slab and to each other. A star marks what is adsorbed. Energies are electronic, with no zero-point energy unless they say so. PET-MAD ran with D3 dispersion. The slab is Ni48Si24, with its lowest 32 atoms held, in a cell of 1.05 nm² by 22.5 Å, with a dipole correction. Its k-mesh is 2×2 shifted for structures and 3×3 for energies, which are extrapolated from a Gaussian smearing of 0.2 eV. Each energy had a search for lower electronic states. rev-vdW-DF2's also tested for a magnet, and the other methods have spin only where it found one. Each layer is the lowest that was found with every copy whole and touching the slab, and with no atom of the slab over about 1.8 Å from its site. It has to repeat with the cell, so an order that doesn't fit is missed. Copies may not come within bonding distance, of about 1.25 single bonds, except by metal, Si or B atoms, or as bare P. Nothing here tests a layer against breaking up, or against a compound of the film.", "known_errors": ["Against 9 binding energies of H, O and small molecules on Ru, Rh and Ir, derived from measurements, the mean absolute error was 0.33 eV (29% of the mean size) in rev-vdW-DF2, 0.49 (43%) in r²SCAN+rVV10, 0.33 (29%) in optB88-vdW and 0.29 (25%) in RPBE. In rev-vdW-DF2, all of them were too strong. RPBE's error is mostly that of NH₃ and two alkanes, which it binds too weakly or not at all. In rev-vdW-DF2, 7 differences between them of over 0.2 eV (0.61 on average) were 25% off, and 100% had the right sign. So rev-vdW-DF2 missed our pass mark (0.2 eV and 25%, with differences under 50% off and 85% right in sign). Trends between faces are barely tested. No measured case had a halogen, a precursor or a large ligand, or was on Mo or a compound.", "Against the 7 densest layers seen in vacuum on Ru and Rh, the mean absolute error was 0.10 of a layer (17% of the mean size) in rev-vdW-DF2, 0.14 (23%) in r²SCAN+rVV10, 0.10 (17%) in optB88-vdW and 0.08 (14%) in RPBE. Ours end where one more molecule binds by under 30 kT, partly at assumed temperatures, and Cl's and Br's were 56% and 31% too dense in rev-vdW-DF2, though slow sticking may limit the measured ones. Against 2 measured falls of binding with coverage on Ru, the mean absolute error was 0.18 eV (41% of the mean size) in rev-vdW-DF2, 0.15 (34%) in r²SCAN+rVV10, 0.18 (40%) in optB88-vdW and 0.07 (16%) in RPBE. So rev-vdW-DF2 met our pass mark (20% in the layers, and 0.2 eV and 50% in the falls). No measured case was of a large ligand, or on Mo or a compound.", "For 42 random fragments and faces, a search twice as long from another seed differed by 0.010 eV a copy on average over 216 counts (4% of their mean change with coverage), and 0.24 at worst, where no atom of the slab had moved by over 0.8 Å. Where one had, it was 0.037 eV a copy on average over 69 counts (11% of their mean change with coverage), and 0.23 at worst.", "In 54 random cases with no spin in the narrower cells, VASP's r²SCAN+rVV10 gave the changes in a copy's mean energy with coverage within 0.011 eV of this program's on average (2.4% of their mean size), and 0.05 eV at worst."], "search": "At each count the learned potential PET-MAD began 48 to 96 relaxations, of ordered and random arrangements and of changes to the lowest. Another learned potential also ranked the lowest, with short anneals. DFT relaxed up to 4 of each count, and a lower one may exist.", "reaction": "½ I2(g) → I*", "how_to_read": "A further copy's energy is the mean for those added since the row before. Structures have z from the clean slab's highest atom. Only the last listed copy vibrates, with everything else still, and it needn't be a typical one.", "clean_face_in_rev-vdW-DF2": {"sides_Å": [[10.24, 0.0], [-0.55, 10.22]], "repeats_of_its_smallest_cell": 4, "work_function_eV": 4.95, "highest_atoms_Å": "Ni 7.19 0.84 -2.36; Ni 4.50 3.40 -2.36; Ni 9.34 8.51 -2.36; Ni 1.80 5.95 -2.36; Ni 5.19 6.83 -1.86; Ni 2.49 9.38 -1.86; Ni 7.89 4.27 -1.86; Ni 0.35 1.72 -1.85; Ni 6.86 8.59 -1.33; Ni 4.71 0.92 -1.33; Ni 9.55 6.03 -1.33; Ni 2.01 3.48 -1.33; Si 8.38 10.20 -0.63; Si 6.24 2.53 -0.63; Si 0.85 7.64 -0.63; Si 3.54 5.09 -0.63; Si 4.67 8.98 -0.65; Si 2.52 1.31 -0.65; Si 7.36 6.42 -0.64; Si -0.17 3.87 -0.65; Ni 3.08 7.30 -0.69; Ni 0.39 9.86 -0.69; Ni 5.78 4.75 -0.69; Ni 8.47 2.20 -0.69; Ni 6.74 0.36 0.00; Ni 4.04 2.91 0.00; Ni 8.88 8.02 0.00; Ni 1.34 5.47 0.00"}, "layers": [{"copies": 1, "per_nm²": 1.0, "each_further_copy_eV": {"rev-vdW-DF2": -2.0, "r²SCAN+rVV10": -2.19, "optB88-vdW": -1.96, "RPBE": -1.54, "range": "0.65 eV, 34% of their mean size (0.23 eV without RPBE)", "signs": "agree"}, "in_rev-vdW-DF2": {"copies_by_their_bonds": {"I to 2 Ni": 1}, "bonds_to_the_slab_Å": {"I–Ni": "2.56"}, "mean_bader_charge_e": -0.22, "work_function_eV": 5.04, "largest_move_of_a_slab_atom_Å": 0.34, "the_last_copy's_wavenumbers_cm-1": "35 85 113", "structure_Å": "I 5.23 1.47 1.95"}}, {"copies": 2, "per_nm²": 1.9, "each_further_copy_eV": {"rev-vdW-DF2": -1.97, "r²SCAN+rVV10": -2.18, "optB88-vdW": -1.93, "RPBE": -1.49, "range": "0.69 eV, 36% of their mean size (0.25 eV without RPBE)", "signs": "agree"}, "mean_of_all_copies_eV": {"rev-vdW-DF2": -1.98, "r²SCAN+rVV10": -2.18, "optB88-vdW": -1.95, "RPBE": -1.51}, "in_rev-vdW-DF2": {"copies_by_their_bonds": {"I to 2 Ni": 2}, "bonds_to_the_slab_Å": {"I–Ni": "2.56 to 2.57"}, "to_the_nearest_other_copy_Å": "7.04", "mean_bader_charge_e": -0.21, "work_function_eV": 5.1, "largest_move_of_a_slab_atom_Å": 0.31, "the_last_copy's_wavenumbers_cm-1": "35 85 113", "structure_Å": "I 7.38 9.14 1.96; I 2.54 4.03 1.96"}}, {"copies": 3, "per_nm²": 2.9, "each_further_copy_eV": {"rev-vdW-DF2": -1.54, "r²SCAN+rVV10": -1.66, "optB88-vdW": -1.52, "RPBE": -1.1, "range": "0.56 eV, 38% of their mean size (0.14 eV without RPBE)", "signs": "agree"}, "mean_of_all_copies_eV": {"rev-vdW-DF2": -1.83, "r²SCAN+rVV10": -2.01, "optB88-vdW": -1.81, "RPBE": -1.38}, "in_rev-vdW-DF2": {"copies_by_their_bonds": {"I to 2 Ni": 3}, "bonds_to_the_slab_Å": {"I–Ni": "2.55 to 2.59"}, "to_the_nearest_other_copy_Å": "4.10 to 5.52", "mean_bader_charge_e": -0.21, "work_function_eV": 5.15, "largest_move_of_a_slab_atom_Å": 0.34, "the_last_copy's_wavenumbers_cm-1": "39 63 126", "structure_Å": "I 5.23 1.46 1.90; I 2.63 6.55 2.01; I -0.34 9.37 2.01"}}, {"copies": 4, "per_nm²": 3.8, "each_further_copy_eV": {"rev-vdW-DF2": -1.41, "r²SCAN+rVV10": -1.57, "optB88-vdW": -1.42, "RPBE": -0.85, "range": "0.72 eV, 55% of their mean size (0.16 eV without RPBE)", "signs": "agree"}, "mean_of_all_copies_eV": {"rev-vdW-DF2": -1.73, "r²SCAN+rVV10": -1.9, "optB88-vdW": -1.71, "RPBE": -1.25}, "in_rev-vdW-DF2": {"copies_by_their_bonds": {"I to 2 Ni": 3, "I to 1 Ni and 1 Si": 1}, "bonds_to_the_slab_Å": {"I–Ni": "2.54 to 2.59", "I–Si": "2.69"}, "to_the_nearest_other_copy_Å": "4.06 to 4.39", "mean_bader_charge_e": -0.22, "work_function_eV": 5.1, "largest_move_of_a_slab_atom_Å": 0.32, "the_last_copy_is_bonded": "I to 2 Ni", "the_last_copy's_wavenumbers_cm-1": "47 65 127", "structure_Å": "I 5.11 1.37 1.90; I 9.16 3.07 1.76; I 2.69 6.56 2.00; I -0.28 9.33 2.00"}}, {"copies": 5, "per_nm²": 4.8, "each_further_copy_eV": {"rev-vdW-DF2": -1.39, "r²SCAN+rVV10": -1.56, "optB88-vdW": -1.38, "RPBE": -0.75, "range": "0.81 eV, 64% of their mean size (0.18 eV without RPBE)", "signs": "agree"}, "mean_of_all_copies_eV": {"rev-vdW-DF2": -1.66, "r²SCAN+rVV10": -1.83, "optB88-vdW": -1.64, "RPBE": -1.15}, "in_rev-vdW-DF2": {"copies_by_their_bonds": {"I to 2 Ni": 3, "I to 1 Ni and 1 Si": 2}, "bonds_to_the_slab_Å": {"I–Ni": "2.52 to 2.60", "I–Si": "2.69"}, "to_the_nearest_other_copy_Å": "3.93 to 4.55", "mean_bader_charge_e": -0.22, "work_function_eV": 5.03, "largest_move_of_a_slab_atom_Å": 0.31, "the_last_copy_is_bonded": "I to 2 Ni", "the_last_copy's_wavenumbers_cm-1": "41 84 111", "structure_Å": "I 3.77 8.18 1.75; I 7.84 1.68 1.99; I -0.09 9.19 1.99; I 6.62 5.48 1.75; I 2.37 3.85 1.90"}}, {"copies": 6, "per_nm²": 5.7, "each_further_copy_eV": {"rev-vdW-DF2": -0.98, "r²SCAN+rVV10": -1.14, "optB88-vdW": -1.01, "RPBE": -0.3, "range": "0.84 eV, 98% of their mean size (0.16 eV without RPBE)", "signs": "agree"}, "mean_of_all_copies_eV": {"rev-vdW-DF2": -1.55, "r²SCAN+rVV10": -1.72, "optB88-vdW": -1.54, "RPBE": -1.01}, "in_rev-vdW-DF2": {"copies_by_their_bonds": {"I to 1 Ni and 1 Si": 4, "I to 2 Ni": 2}, "bonds_to_the_slab_Å": {"I–Ni": "2.45 to 2.60", "I–Si": "2.70 to 2.94"}, "to_the_nearest_other_copy_Å": "3.89 to 4.01", "mean_bader_charge_e": -0.22, "work_function_eV": 5.16, "largest_move_of_a_slab_atom_Å": 0.25, "the_last_copy_is_bonded": "I to 1 Ni and 1 Si", "the_last_copy's_wavenumbers_cm-1": "35 45 130", "structure_Å": "I 5.44 9.57 2.14; I 9.25 2.89 1.73; I 6.43 5.56 1.73; I -0.28 9.31 1.96; I 2.57 6.61 1.96; I 3.07 2.11 2.14"}}, {"copies": 7, "per_nm²": 6.7, "each_further_copy_eV": {"rev-vdW-DF2": -1.17, "r²SCAN+rVV10": -1.46, "optB88-vdW": -1.03, "RPBE": -0.15, "range": "1.31 eV, 138% of their mean size (0.43 eV without RPBE)", "signs": "agree"}, "mean_of_all_copies_eV": {"rev-vdW-DF2": -1.49, "r²SCAN+rVV10": -1.68, "optB88-vdW": -1.46, "RPBE": -0.88}, "in_rev-vdW-DF2": {"copies_by_their_bonds": {"I to 1 Ni and 1 Si": 3, "I to 2 Ni": 2, "I to 2 Ni and 1 Si": 2}, "bonds_to_the_slab_Å": {"I–Ni": "2.52 to 2.58", "I–Si": "2.75 to 3.14"}, "to_the_nearest_other_copy_Å": "3.69 to 3.89", "mean_bader_charge_e": -0.2, "work_function_eV": 4.99, "largest_move_of_a_slab_atom_Å": 0.3, "the_last_copy_is_bonded": "I to 2 Ni", "the_last_copy's_wavenumbers_cm-1": "56 100 114", "structure_Å": "I 1.44 0.42 1.75; I 6.53 5.29 1.75; I -0.11 6.62 1.92; I 7.49 9.27 1.92; I 5.36 1.58 1.92; I 3.72 7.97 1.74; I 2.57 4.08 1.92"}}, {"copies": 8, "per_nm²": 7.6, "each_further_copy_eV": {"rev-vdW-DF2": -1.08, "r²SCAN+rVV10": -0.93, "optB88-vdW": -1.18, "RPBE": -0.32, "range": "0.86 eV, 98% of their mean size (0.25 eV without RPBE)", "signs": "agree"}, "mean_of_all_copies_eV": {"rev-vdW-DF2": -1.44, "r²SCAN+rVV10": -1.59, "optB88-vdW": -1.43, "RPBE": -0.81}, "in_rev-vdW-DF2": {"copies_by_their_bonds": {"I to 2 Ni": 4, "I to 1 Ni": 4}, "bonds_to_the_slab_Å": {"I–Ni": "2.49 to 2.56"}, "to_the_nearest_other_copy_Å": "3.71 to 3.72", "mean_bader_charge_e": -0.16, "work_function_eV": 5.16, "largest_move_of_a_slab_atom_Å": 0.27, "the_last_copy_is_bonded": "I to 1 Ni", "the_last_copy's_wavenumbers_cm-1": "57 63 119", "structure_Å": "I 2.15 3.62 1.79; I 9.69 6.18 1.79; I 4.85 1.07 1.79; I 0.55 10.03 2.05; I 5.94 4.92 2.05; I 3.25 7.48 2.05; I 6.99 8.73 1.79; I 8.64 2.37 2.04"}}, {"copies": 9, "per_nm²": 8.6, "each_further_copy_eV": {"rev-vdW-DF2": 2.32, "r²SCAN+rVV10": 2.69, "optB88-vdW": 2.32, "RPBE": 2.88, "range": "0.56 eV, 22% of their mean size (0.37 eV without RPBE)", "signs": "agree"}, "mean_of_all_copies_eV": {"rev-vdW-DF2": -1.02, "r²SCAN+rVV10": -1.11, "optB88-vdW": -1.01, "RPBE": -0.4}, "in_rev-vdW-DF2": {"copies_by_their_bonds": {"I to 2 Ni and 1 Si": 4, "I to 1 Ni and 1 Si": 3, "I to 1 Ni": 2}, "bonds_to_the_slab_Å": {"I–Ni": "2.50 to 2.63", "I–Si": "2.62 to 3.10"}, "to_the_nearest_other_copy_Å": "3.40 to 3.64", "mean_bader_charge_e": -0.16, "work_function_eV": 5.16, "largest_move_of_a_slab_atom_Å": 0.52, "the_last_copy_is_bonded": "I to 2 Ni and 1 Si", "the_last_copy's_wavenumbers_cm-1": "64 93 124", "structure_Å": "I 2.37 9.04 1.48; I 8.22 6.46 2.19; I 1.41 5.54 2.58; I 5.71 10.08 2.47; I 2.52 2.16 2.20; I 9.33 9.77 2.00; I 9.18 2.93 1.66; I 5.76 3.45 2.00; I 4.85 6.68 1.48"}}], "denser_layers": "The search stopped once further copies bound over 3.5 eV more weakly than a lone one on PET-MAD. Beyond 8 in the cell further copies bind over 3.5 eV more weakly than a lone one in rev-vdW-DF2, so those rows are forced packings. A real layer may saturate well before that.", "lower_structures": ["In rev-vdW-DF2, with 9 in the cell, a start in which two copies came within bonding distance ended 2.35 eV a cell lower, so that layer is at best metastable."], "whether_the_methods_agree_on_further_copies": {"margin_eV": 0.05, "on_each_member's_sign": {"agree": 9, "disagree": 0}, "on_each_pair's_order": {"agree": 31, "disagree": 3, "too_close_to_tell": 2}}, "run_times": ["a search for a fragment's layers with the learned potential PET-MAD (82 atoms): 1,012 s on 16 vCPUs (AMD EPYC).", "anneals by molecular dynamics, and relaxations with a learned potential, and not DFT, 9 runs (73 to 81 atoms): 94 to 128 s each on one shared H100.", "relaxations with a learned potential, and not DFT, 9 runs (73 to 81 atoms): 1 to 2 s each on one shared H100.", "rev-vdW-DF2 relaxation of a slab in our DFT code, 33 runs (72 to 81 atoms): 23 to 634 s each on 16 vCPUs (AMD EPYC, Intel Xeon).", "rev-vdW-DF2 single point on a slab in our DFT code, with a search for lower electronic states, 11 runs (72 to 81 atoms): 21 to 466 s each on 16 vCPUs (AMD EPYC).", "r²SCAN+rVV10 single point on a slab in our DFT code, with a search for lower electronic states, 10 runs (72 to 81 atoms): 89 to 436 s each on 16 vCPUs (AMD EPYC, Intel Xeon).", "optB88-vdW single point on a slab in our DFT code, with a search for lower electronic states, 10 runs (72 to 81 atoms): 32 to 97 s each on 16 vCPUs (AMD EPYC).", "RPBE single point on a slab in our DFT code, with a search for lower electronic states, 10 runs (72 to 81 atoms): 26 to 71 s each on 16 vCPUs (AMD EPYC).", "rev-vdW-DF2 force constants of an adsorbate by finite differences in our DFT code, 9 runs (73 to 81 atoms): 100 to 193 s each on 16 vCPUs (AMD EPYC, Intel Xeon)."]}